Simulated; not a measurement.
{"formula": "HgCdSe2", "space_group": "P3m1", "property": "Seebeck coefficient against doping and temperature", "of": {"carriers": "holes"}, "method": {"name": "Boltzmann equation at a constant relaxation time, on HSE06's bands with spin–orbit coupling", "program": "The DFT code and BoltzTraP2 26.3.1", "known_error": "In our tests on five undoped semimetals at 300 K, it had the wrong sign in two, and missed the measured coefficients by 8 to 79 μV/K, while it gave another, Fe₂VAl, a false gap of about 1 eV. In later tests with the DFT code on ScAs and WSi₂, whose bands overlap by over 1 eV, it had the right signs, and missed their small coefficients by up to 7 μV/K. In our tests on 16 doped crystals with gaps under 1 eV in r²SCAN, it missed 66 measured coefficients by 20 μV/K in the median, and nine in ten by under 70. Our tests had bands that were fitted to HSE06's levels at fewer k-points."}, "notes": ["Each mass is that of one parabolic band with as many holes and the same conductivity or Seebeck coefficient. Those are of the holes alone, and count the undoped crystal's own among them.", "The values without an axis are for grains of all orientations side by side.", "While one sign of carrier conducts, the coefficient depends on how the relaxation time changes with energy, and not on its length. The second set of values has scattering in proportion to the density of states, which in doped crystals missed measurements by more, nearly always falling short, and sometimes had the wrong sign.", "Doping only moves the Fermi level in the static crystal's bands, which is crude at 10²¹ per cm³. Phonon drag and polarons are left out, and whether the crystal can be so doped or so heated isn't calculated."], "caution": "Some of these results are doubtful; see the notes after them.", "structure": {"cell": {"a": 4.332, "c": 7.069}, "sites": [["Hg", "1a", 0, 0, 0], ["Cd", "1b", "1/3", "2/3", 0.4972], ["Se", "1a", 0, 0, 0.3769], ["Se", "1b", "1/3", "2/3", 0.8725]], "relaxed_in": "r²SCAN+rVV10", "starting_structure": "a calculated one from the Open Quantum Materials Database"}, "values": {"net_doping_per_cm3": [1e+18, 1e+19, 1e+20, 1e+21], "seebeck_coefficient_microvolt_per_K": {"300 K": [460, 274, 125, 38], "600 K": [492, 385, 203, 77], "900 K": [-134, 388, 260, 112]}, "seebeck_coefficient_with_scattering_by_density_of_states_microvolt_per_K": {"300 K": [344, 166, 77, 10], "600 K": [-384, 248, 135, 29], "900 K": [-280, -292, 148, 52]}, "seebeck_coefficient_by_axis_microvolt_per_K": {"a": {"300 K": [449, 265, 122, 40], "600 K": [496, 381, 202, 78], "900 K": [-118, 392, 260, 113]}, "c": {"300 K": [502, 309, 133, 35], "600 K": [480, 396, 206, 73], "900 K": [-171, 376, 258, 109]}}, "conductivity_over_relaxation_time_1e18_per_ohm_m_s": {"300 K": [0.038, 0.36, 3.2, 26], "600 K": [0.035, 0.32, 3.1, 26], "900 K": [0.18, 0.32, 2.9, 26]}, "conductivity_over_relaxation_time_by_axis_1e18_per_ohm_m_s": {"a": {"300 K": [0.046, 0.42, 3.5, 30], "600 K": [0.039, 0.36, 3.4, 29], "900 K": [0.19, 0.35, 3.2, 29]}, "c": {"300 K": [0.023, 0.23, 2.5, 20], "600 K": [0.026, 0.24, 2.4, 19], "900 K": [0.16, 0.25, 2.2, 19]}}, "undoped_seebeck_coefficient_microvolt_per_K": {"300 K": -684, "600 K": -343, "900 K": -231}, "undoped_seebeck_coefficient_with_scattering_by_density_of_states_microvolt_per_K": {"300 K": -771, "600 K": -365, "900 K": -234}, "undoped_seebeck_coefficient_by_axis_microvolt_per_K": {"a": {"300 K": -662, "600 K": -334, "900 K": -224}, "c": {"300 K": -734, "600 K": -362, "900 K": -247}}, "undoped_conductivity_over_relaxation_time_1e18_per_ohm_m_s": {"300 K": 0.00012, "600 K": 0.034, "900 K": 0.27}, "undoped_conductivity_over_relaxation_time_by_axis_1e18_per_ohm_m_s": {"a": {"300 K": 0.00013, "600 K": 0.035, "900 K": 0.28}, "c": {"300 K": 0.00011, "600 K": 0.032, "900 K": 0.25}}, "undoped_carriers_of_each_sign_per_cm3": {"300 K": 230000000000000.0, "600 K": 7.9e+16, "900 K": 7.4e+17}, "fermi_level_below_the_valence_band_top_eV": {"300 K": [-0.07, 0.0, 0.09, 0.32], "600 K": [-0.21, -0.08, 0.05, 0.31], "900 K": [-0.34, -0.19, 0.0, 0.29]}, "conductivity_mass_in_electron_masses": {"300 K": [0.74, 0.79, 0.89, 1.1], "600 K": [0.88, 0.89, 0.92, 1.1], "900 K": [0.95, 0.95, 0.97, 1.1]}, "seebeck_mass_in_electron_masses": {"300 K": [0.77, 0.83, 1.0, 1.3], "600 K": [0.99, 1.0, 1.1, 1.3], "900 K": [1.1, 1.1, 1.1, 1.4]}, "highest_power_factor_over_relaxation_time_1e10_W_per_m_K2_s": {"300 K": 5.0, "600 K": 15, "900 K": 32}, "doping_at_that_power_factor_per_cm3": {"300 K": 1e+20, "600 K": 1e+21, "900 K": 1e+21}, "seebeck_coefficient_at_that_power_factor_microvolt_per_K": {"300 K": 116, "600 K": 77, "900 K": 112}, "with_a_coefficient_of_at_least_100_microvolt_per_K": {"highest_power_factor_over_relaxation_time_1e10_W_per_m_K2_s": {"600 K": 15}, "doping_at_that_power_factor_per_cm3": {"600 K": 5e+20}, "seebeck_coefficient_at_that_power_factor_microvolt_per_K": {"600 K": 101}}, "gap_of_these_bands_eV": 0.47}, "ground_state": {"method": "r²SCAN+rVV10", "program": "dft", "energy_above_hull_meV_per_atom": 18, "magnetic_order": "none"}, "notes_on_the_results": {"notes": ["HSE06's levels were calculated at every k-point. A rough fit to them, from r²SCAN's bands, served only to choose the first of those k-points.", "The bands have a gap of 0.47 eV, against a gap of 0.05 eV in r²SCAN with spin–orbit coupling.", "Within 0.3 eV of their top, the valence bands have maxima at Γ (one valley).", "The sums count the calculated bands' states within 1.2 eV of the band edges, with BoltzTraP2's limit on the Fermi function's argument (fd._FD_XMAX) set to 60. For the second set, our script finds the mean squared velocity at each energy in bins of 0.005 meV, on up to eight randomly shifted k-meshes.", "BoltzTraP2 interpolated the bands from 117 k-points that symmetry leaves distinct, and misses further points near the edges by about 1 meV. As a check, the sums were repeated with those further points in the interpolation, with other random shifts. That changes the given tables of Seebeck coefficients and conductivities by 1% or less, with a coefficient's size taken as at least 86 μV/K and at most 500.", "The undoped crystal's own electrons and holes change the coefficient by 10 μV/K or more up to 10¹⁸ per cm³ at 600 K and up to 10¹⁹ at 900 K, and the second set's often at heavier doping and lower temperature too. Those values, of which some even have their sign reversed, hang on the gap, and on giving electrons and holes the same relaxation time.", "The undoped values hang on the gap, and the coefficient above all on the assumption that electrons and holes have the same relaxation time. At 300 and 600 K they hold only for a perfect crystal, since a real one's defects can outnumber so few carriers.", "The highest power factor is sought among the dopings of 10¹⁷ to 10²¹ per cm³ that give the coefficient the carriers' own sign, and leave the Fermi level within 0.5 eV of the gap. At 600 and 900 K it is still rising at one of those limits. At 600 K its coefficient is under 100 μV/K in size, so the carriers' own conduction of heat would leave a poor thermoelectric.", "The remaining notes are on the crystal's structure and ground state.", "In r²SCAN+rVV10, a gap as narrow as this crystal's is often half the real one, or less."]}, "run_times": {"this_property": ["r²SCAN single point, 2 runs (4 atoms): 6 s (108 k-points) and 11 s (450 k-points) on 4 vCPUs (AMD EPYC).", "r²SCAN single point with band energies, 2 runs (4 atoms, 240 k-points): 7 s (bands at 3 k-points) and 17 s (bands at 141 k-points) on 4 vCPUs (AMD EPYC).", "r²SCAN+SOC single point with band energies, 2 runs (4 atoms, 196 k-points): 10 s (bands at 54 k-points) and 14 s (bands at 56 k-points) on 16 vCPUs (AMD EPYC).", "r²SCAN+SOC single point with band energies, 5 runs (4 atoms, 196 k-points): from 12 s (bands at 3 k-points) to 18 s (bands at 26 k-points) on 4 vCPUs (AMD EPYC), summing to 80 s.", "Gaussian-process model of a hybrid's correction to the bands, 3 runs: 1 s each on 4 vCPUs (Intel Xeon), summing to 3 s.", "HSE06+SOC single point with band energies, 2 runs (4 atoms, 75 k-points, light settings): 96 s (bands at 12 k-points) and 1.8 min (bands at 18 k-points) on 16 vCPUs (AMD EPYC).", "HSE06+SOC single point with band energies (4 atoms, 75 k-points, bands at 157 k-points, light settings): 13 min on 16 vCPUs (Intel Xeon).", "BoltzTraP2, band interpolation and Boltzmann transport, 2 runs (4 atoms, 10 bands): 27 s (117 irreducible k-points) and 31 s (141 irreducible k-points) on 4 vCPUs (AMD EPYC).", "BoltzTraP2, band interpolation and search for valleys (4 atoms, 10 bands, 117 irreducible k-points): 16 s on 4 vCPUs (AMD EPYC).", "Together these used 4.7 vCPU-hours."]}}